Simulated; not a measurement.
{"formula": "Ca2Au6Al3", "space_group": "R-3c", "property": "Mössbauer parameters", "of": {"nucleus": "197Au"}, "method": {"name": "r²SCAN", "program": "dft", "known_error": "Those of linear gold(I) were 11 to 38% too small, and those of square-planar gold(III) up to 1.9 mm/s off, most of all where the measured one is near zero."}, "notes": ["Spin–orbit coupling is left out, which can move the gradients at and beside Au. In our tests it moved some heavy elements' by next to nothing, and Bi's in Bi₂Se₃ by over half.", "The line was fitted to shifts from −1.47 to +2.45 mm/s, so one outside that range may be further off."], "values": {"sites": {"Au": {"isomer_shift_mm_per_s": null, "quadrupole_splitting_mm_per_s": 2.18, "Vzz_1e21_V_per_m2": 19.3, "asymmetry": 0.62, "Vzz_axis": "at 67° to its shortest bond (to Al)"}}}, "structure": {"cell": {"a": 8.273, "c": 21.89}, "sites": [["Ca", "12c", 0, 0, 0.0884], ["Au", "36f", 0.0191, 0.3726, 0.3497], ["Al", "18e", 0.2002, 0, 0.25]], "relaxed_in": "r²SCAN", "starting_structure": "a calculated one from the Open Quantum Materials Database"}, "ground_state": {"method": "r²SCAN", "program": "dft", "energy_above_hull_meV_per_atom": 0, "magnetic_order": "none"}, "notes_on_the_results": {"notes": ["The parameters are for atoms at rest. Velocities are for the γ ray of 77.3 keV. The splitting has the sign of eQVzz, for the ground level's tabulated quadrupole moment Q of +547 mb (Stone, IAEA, INDC(NDS)-0833, 2021).", "At Au the isomer shift comes out as +3.50 mm/s.", "By Löwdin's projections in the DFT code, Au's d orbitals hold 9.66 electrons, and dxy + dx²−y² − (dxz + dyz)/2 − dz² is −0.05, with z along the axis of Vzz. These counts move charge from anions to cations, so they compare only between sites with like neighbours, and to about 0.03 electron. A positive imbalance makes Vzz more positive, but uneven p orbitals, which aren't counted, often outweigh it.", "The isomer shift is against a source in Pt, from the density at the nucleus by a straight line that is fitted to the measured shifts of 12 sites. It misses those by nearly a fifth of their range, so the shift isn't given as a value."]}, "run_times": {"this_property": ["r²SCAN single point with electric field gradients (22 atoms, 448 k-points): 1.8 min on 4 vCPUs (Intel Xeon).", "r²SCAN single point with electric field gradients on a coarser k-mesh as a check (22 atoms, 6×6×6 k-mesh): 55 s on 4 vCPUs (Intel Xeon).", "r²SCAN single point (22 atoms, 6×6×6 k-mesh): 25 s on 16 vCPUs (Intel Xeon).", "Together these used 18 vCPU-minutes."]}}